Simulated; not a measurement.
{"formula": "LaInAl", "space_group": "Immm", "property": "relaxed structure and formation energy", "method": {"name": "r²SCAN", "program": "dft", "known_error": "On alloys and other crystals with few anions or none in our tests, it missed measured formation enthalpies by 0.05 eV per atom and volumes by 1.5% on average. Its competing phases and elements may have used any of our builds. Put on one zero, their energies agreed within 0.13 meV per atom in nine of ten, but about one magnetic run in fifty ended in another state."}, "notes": ["The hull is built from a list of measured and predicted phases of these elements, in the same method. Most of those were relaxed by a learned potential and then loosely by DFT, which in a few left the potential's cell as it was.", "The states at the Fermi level are averaged over about 0.1 eV.", "The formation energy is relative to double hcp La, tetragonal In and fcc Al.", "Our list of phases has no other structure of this formula, so none was compared."], "caution": "Some of these results are doubtful; see the notes after them.", "values": {"formation_energy_eV_per_atom": -0.587, "energy_above_hull_meV_per_atom": 19, "cohesive_energy_eV_per_atom": 3.89, "band_gap_eV": 0.0, "states_at_fermi_level_per_eV_per_atom": 0.49, "unenhanced_sommerfeld_coefficient_mJ_per_K2_per_mol_of_atoms": 1.16, "density_g_per_cm3": 5.63, "volume_Å3_per_atom": 27.6, "magnetic_order": "none", "dimensions_of_bonding": 3, "is_polar": false, "nearest_neighbours_Å": {"Al–Al": 2.54, "In–Al": 2.66, "La–In": 3.45}, "neighbours": {"La": "6 In (2 at 3.45 and 4 at 3.50 Å) and 6 Al (4 at 3.47 and 2 at 3.53 Å)", "In": "2 Al at 2.66 Å, 1 In at 2.79 Å and 6 La (2 at 3.45 and 4 at 3.50 Å)", "Al": "1 Al at 2.54 Å, 2 In at 2.66 Å and 6 La (4 at 3.47 and 2 at 3.53 Å)"}, "lowest_mixture_of_other_formulas": [{"formula": "LaAl2", "space_group": "Fd-3m", "share_of_atoms": 0.5, "formation_energy_eV_per_atom": -0.541, "structure_is_from": "the Materials Project"}, {"formula": "LaIn2", "space_group": "Imma", "share_of_atoms": 0.5, "formation_energy_eV_per_atom": -0.67, "structure_is_from": "the Materials Project"}], "energy_above_that_mixture_meV_per_atom": 19}, "structure": {"cell": {"a": 4.598, "b": 9.021, "c": 7.986}, "sites": [["La", "4g", 0, 0.2514, 0], ["In", "4i", 0, 0, 0.3255], ["Al", "4j", 0.5, 0, 0.1591]], "relaxed_in": "r²SCAN", "before_relaxation": {"source": "a calculated one from the Alexandria database", "space_group": "Immm", "cell": {"a": 4.804, "b": 7.843, "c": 8.368}, "sites": [["La", "4g", 0, 0.2512, 0], ["In", "4i", 0, 0, 0.326], ["Al", "4j", 0.5, 0, 0.1583]]}}, "notes_on_the_results": {"notes": ["DFT reaches this structure both by itself and after a learned potential has taken the relaxation's first steps. No distortion of lower symmetry was looked for, except any that an order of spins or orbitals brings, so the crystal may be unstable against one.", "The crystal's relaxation moved far from the starting structure.", "No lower state came from starting with parallel or opposed spins."]}, "run_times": {"relaxation_and_ground_state": ["The learned potential PET-MAD, first guess at the structure, which DFT may not use (6 atoms): 11 s on 4 vCPUs (AMD EPYC).", "r²SCAN single point, 8 runs (6 atoms): from 8 s (72 k-points, spin-polarised) to 18 s (256 k-points, spin-polarised, light settings) on 4 vCPUs (AMD EPYC), summing to 1.7 min.", "r²SCAN single point, 4 runs (12 atoms, 128 k-points, spin-polarised, light settings): 8 to 11 s each on 16 vCPUs (AMD EPYC), summing to 38 s.", "r²SCAN relaxation, 3 runs (6 atoms): from 9 s (96 k-points, 2 steps) to 23 s (256 k-points, 7 steps) on 4 vCPUs (AMD EPYC), summing to 50 s.", "r²SCAN relaxation (6 atoms, 540 k-points, 5 steps): 11 s on 16 vCPUs (AMD EPYC).", "r²SCAN single point with band energies (6 atoms, 288 k-points, bands at 228 k-points): 11 s on 16 vCPUs (AMD EPYC).", "Together these used 27 vCPU-minutes."]}}